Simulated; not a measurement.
{"formula": "Pd8In2Bi", "space_group": "P4/mmm", "property": "orbital make-up of the electronic states", "method": {"name": "r²SCAN, with Löwdin's projections of the states", "program": "our DFT code", "known_error": "In our tests on 61 crystals, our DFT code and VASP agreed within 0.05 eV on a centre and 1 point on a share nine times in ten, but another choice of orbitals often changes a share by 10 to 60% of itself, and typically moves a centre by 0.1 eV, or by 0.3 for an early metal's d and 0.7 for a metal's p."}, "notes": ["Our DFT code projects the states on free atoms' orbitals, made orthogonal by Löwdin's method, and our own script averages over energy, so counts and shares are approximate.", "A shell's centre is the mean energy of the middle 80% of its filled states, over all its element's atoms, and its marks are the means around their 10% and 90% points. Its count includes its share of the bonds, so a formally empty shell has one too.", "Energies are from the Fermi level, and states are counted down to −12 eV, or −17 for In 5s, In 5p, Bi 6s and Bi 6p. A shell may have gaps between its marks, so its centre is a mean and needn't be a level. Weight in a distant band can pull a mark far out, and the centre too.", "Densities of states are of both spins, and are converged to about 5%, except beside narrow peaks and in dips. Those at the Fermi level are averaged over about 0.1 eV, so beside a steep edge they take in its tail.", "The rest of the states lies in shells that aren't named, such as most elements' outer s, or in no orbital, as between the atoms. Most metals' empty p shells aren't projected on, so their neighbours' counts and shares take in part of that weight.", "These states are calculated without spin–orbit coupling, which would split Bi 6p and In 5p."], "values": {"filled_shells": {"Pd 4d": {"electrons_per_atom": 9.4, "centre_eV": -2.59, "lower_mark_eV": -4.3, "upper_mark_eV": -0.9}, "In 5s": {"electrons_per_atom": 1.1, "centre_eV": -5.98, "lower_mark_eV": -7.7, "upper_mark_eV": -0.7}, "In 5p": {"electrons_per_atom": 1.9, "centre_eV": -3.65, "lower_mark_eV": -5.6, "upper_mark_eV": -1.2}, "Bi 6s": {"electrons_per_atom": 1.7, "centre_eV": -11.54, "lower_mark_eV": -12.1, "upper_mark_eV": -5.9}, "Bi 6p": {"electrons_per_atom": 3.1, "centre_eV": -3.57, "lower_mark_eV": -5.3, "upper_mark_eV": -0.6}}, "states_at_the_fermi_level_per_eV_per_atom": 0.25, "mean_states_per_eV_per_atom_in_ranges_from_the_fermi_level": {"−1.5 to 0 eV": 1.08, "−0.3 to 0 eV": 0.44, "0 to 0.3 eV": 0.21, "0 to 1.5 eV": 0.31}, "shares_at_the_fermi_level_percent": {"Pd 4d": 51, "Bi 6p": 12, "In 5p": 9, "In 5s": 8, "Bi 6s": 1, "the rest": 18}, "states_at_the_fermi_level_per_eV_per_atom_of_its_element": {"Pd 4d": 0.17, "In 5s": 0.11, "In 5p": 0.13, "Bi 6s": 0.027, "Bi 6p": 0.33}}, "structure": {"cell": {"a": 4.029, "c": 11.66}, "sites": [["Pd", "2e", 0, 0.5, 0.5], ["Pd", "2g", 0, 0, 0.3301], ["Pd", "4i", 0, 0.5, 0.1614], ["In", "2h", 0.5, 0.5, 0.3312], ["Bi", "1a", 0, 0, 0]], "relaxed_in": "r²SCAN", "starting_structure": "a calculated one, made by putting other elements into a structure from the Materials Project or the Crystallography Open Database and relaxing it with the learned potential PET-OMat"}, "ground_state": {"method": "r²SCAN", "program": "our DFT code", "energy_above_hull_meV_per_atom": 13, "magnetic_order": "none"}, "notes_on_the_results": {"notes": ["Within 1.5 eV of the Fermi level the density of states, per eV and atom and averaged over about 0.1 eV, is highest (2.06) at the lower end of that range. Within 1.5 eV of the Fermi level it is lowest (0.20) at +0.35 eV."]}, "run_times": {"this_property": ["Our DFT code, r²SCAN single point with density of states (11 atoms, 243 k-points, 1,536-point k-mesh for the density of states): 22 s on 16 vCPUs (AMD EPYC)."]}}